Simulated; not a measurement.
{"formula": "Ca8AuSn2", "space_group": "C2/m", "property": "plasma frequency and Fermi velocity", "method": {"name": "r²SCAN", "program": "The DFT code and BoltzTraP2 26.3.1", "known_error": "In our tests on 28 metals, its plasma frequencies missed the measured ones by 13% in the median and were mostly too high, most of all in the magnets Fe and FeSn, at 1.7 and 2.6 times the measured."}, "notes": ["BoltzTraP2 interpolated the bands from 1332 irreducible k-points. The sums over the Fermi surface are at 300 K, without spin–orbit coupling. The plasma frequency is Drude's, unscreened. All electrons are taken to have one mean free path λ, which isn't calculated. Correlations that make electrons heavier are left out.", "These are the figures of the magnetic order that is given, and can change much with that order."], "caution": "The crystal's structure or ground state is in some doubt; see the notes after the results.", "structure": {"cell": {"a": 19.297, "b": 5.281, "c": 7.252, "beta": 107.41}, "sites": [["Ca", "4i", 0.0933, 0, 0.4283], ["Ca", "4i", 0.1529, 0, 0.9534], ["Ca", "4i", 0.2904, 0, 0.7038], ["Ca", "4i", 0.474, 0, 0.2044], ["Au", "2a", 0, 0, 0], ["Sn", "4i", 0.3144, 0, 0.2875]], "relaxed_in": "r²SCAN", "starting_structure": "a calculated one from the Alexandria database"}, "values": {"plasma_frequency_eV": 1.99, "rms_fermi_velocity_1e5_m_per_s": 3.54, "resistivity_times_mean_free_path_1e-16_ohm_m2": 46.8, "lowest_plasma_frequency_eV": 1.63, "highest_plasma_frequency_eV": 2.17, "resistivity_times_mean_free_path_along_best_axis_1e-16_ohm_m2": 40.1, "resistivity_times_mean_free_path_along_worst_axis_1e-16_ohm_m2": 66.6, "spin_polarisation_of_current_percent": 35}, "ground_state": {"method": "r²SCAN", "program": "dft", "energy_above_hull_meV_per_atom": 50, "magnetic_order": "ferromagnetic", "kind_of_order_is_decided_in_this_method": false}, "notes_on_the_results": {"notes": ["The plasma frequency is 2.17 eV at 2° from the normal to the ab plane, 2.12 along b and 1.63 at 2° from a, with a root mean square of 1.99.", "The resistivity times λ is 40.1 × 10⁻¹⁶ Ω m² normal to the ab plane, 41.4 along b and 66.6 along a, with a harmonic mean of 46.8.", "The mean plasma frequency is 1.63 eV for the majority spin and 1.13 eV for the minority spin, which add in squares. In these sums the two spins have 0.28 and 0.10 states per eV and atom, with root-mean-square velocities of 3.40 and 3.91 × 10⁵ m/s. With one relaxation time, the current's spin polarisation is 35%, in favour of the majority spin.", "The remaining notes are on the crystal's structure and ground state.", "The magnetic order is undecided, since the lowest states are too close to rank with confidence. DFT often gives a metal weak moments that the real one lacks, so this one's may not be real."]}, "run_times": {"this_property": ["r²SCAN single point with band energies, 8 runs (11 atoms, 240 k-points, spin-polarised): from 57 s (bands at 70 k-points) to 96 s (bands at 666 k-points) on 16 vCPUs (AMD EPYC), summing to 10 min.", "BoltzTraP2, band interpolation and Boltzmann transport, 4 runs (11 atoms, 11 bands): from 6 s (70 irreducible k-points) to 9 s (1,332 irreducible k-points) on 4 vCPUs (AMD EPYC), summing to 29 s.", "Together these used 2.8 vCPU-hours."]}}